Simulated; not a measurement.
{"formula": "LiAlGeS4", "space_group": "I-4", "property": "relaxed structure and formation energy", "method": {"name": "r²SCAN", "program": "dft", "known_error": "On compounds other than oxides and halides in our tests, it missed measured formation enthalpies by 0.06 eV per atom and volumes by 1.6% on average. Its competing phases and elements may have used any of our builds. Put on one zero, their energies agreed within 0.13 meV per atom in nine of ten, but about one magnetic run in fifty ended in another state."}, "notes": ["A learned potential took the relaxation's first steps, and DFT finished it. No distortion of lower symmetry was looked for, except any that an order of spins or orbitals brings, so the crystal may be unstable against one.", "The hull is built from a list of measured and predicted phases of these elements, in the same method. Most of those were relaxed by a learned potential and then loosely by DFT, which in a few left the potential's cell as it was.", "The formation energy is relative to bcc Li, fcc Al, diamond Ge and orthorhombic S₈.", "Our list of phases has no other structure of this formula, so none was compared.", "The gap in r²SCAN is typically 20 to 30% too narrow, by our tests."], "structure": {"cell": {"a": 5.556, "c": 9.741}, "sites": [["Li", "2a", 0, 0, 0], ["Al", "2c", 0, 0.5, 0.25], ["Ge", "2b", 0, 0, 0.5], ["S", "8g", 0.2281, 0.2351, 0.3684]], "relaxed_in": "r²SCAN", "before_relaxation": {"source": "a calculated one, made by putting other elements into a structure from the Materials Project or the Crystallography Open Database and relaxing it with the learned potential PET-OMat", "space_group": "I-4", "cell": {"a": 5.622, "c": 9.779}, "sites": [["Li", "2a", 0, 0, 0], ["Al", "2c", 0, 0.5, 0.25], ["Ge", "2b", 0, 0, 0.5], ["S", "8g", 0.2272, 0.2358, 0.3679]]}}, "values": {"formation_energy_eV_per_atom": -0.999, "energy_above_hull_meV_per_atom": 17, "cohesive_energy_eV_per_atom": 3.98, "band_gap_eV": 3.08, "gap_is_direct": false, "least_direct_gap_eV": 3.4, "density_g_per_cm3": 2.59, "volume_Å3_per_atom": 21.48, "magnetic_order": "none", "dimensions_of_bonding": 3, "is_polar": false, "nearest_neighbours_Å": {"Ge–S": 2.23, "Al–S": 2.26, "Li–S": 2.47}, "neighbours": {"Li": "4 S at 2.47 Å [LiS₄ tetrahedron, angles 106 to 117°]", "Al": "4 S at 2.26 Å [AlS₄ tetrahedron, angles 105 to 119°]", "Ge": "4 S at 2.23 Å [GeS₄ tetrahedron]", "S": "1 Ge at 2.23 Å, 1 Al at 2.26 Å and 1 Li at 2.47 Å"}, "shortest_distances_of_other_pairs_Å": {"Li–Al": 3.69, "Al–Ge": 3.69, "Li–Ge": 3.93}, "lowest_mixture_of_other_formulas": [{"formula": "LiAlS2", "space_group": "Pna2_1", "share_of_atoms": 0.571, "formation_energy_eV_per_atom": -1.475, "structure_is_from": "the Materials Project"}, {"formula": "GeS2", "space_group": "P2_1/c", "share_of_atoms": 0.429, "formation_energy_eV_per_atom": -0.402, "structure_is_from": "the Materials Project"}], "energy_above_that_mixture_meV_per_atom": 17}, "notes_on_the_results": {"notes": ["Through its 4 S, Li shares corners with 4 Al and 4 Ge. Through its 4 S, Al shares corners with 4 Li and 4 Ge. Through its 4 S, Ge shares corners with 4 Li and 4 Al.", "No moments survive from a start with parallel spins.", "The band gap is indirect, from a point near k = (0.03, 0.6, 0.06) to the zone-boundary point k = (0, 0, 1). The least direct gap lies at the zone-boundary point k = (0, 0, 1). Here k is in the reciprocal axes of the conventional cell."]}, "run_times": {"relaxation_and_ground_state": ["The learned potential PET-MAD, first guess at the structure, which DFT may not use (7 atoms): 9 s on 4 vCPUs (AMD EPYC).", "r²SCAN single point, 2 runs (7 atoms): 5 s (245 k-points) and 14 s (4×4×4 k-mesh, spin-polarised) on 4 vCPUs (Intel Xeon).", "r²SCAN relaxation (7 atoms, 4×4×4 k-mesh, 4 steps): 6 s on 4 vCPUs (AMD EPYC).", "r²SCAN single point with band energies, 3 runs (7 atoms, 4×4×4 k-mesh): from 5 s (bands at 15 k-points) to 9 s (bands at 82 k-points) on 4 vCPUs, summing to 20 s.", "Together these used 3.6 vCPU-minutes."]}}